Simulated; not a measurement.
{"formula": "Mg2Zr2Ir3", "space_group": "R-3m", "property": "optical response and colour of a metal", "method": {"name": "r²SCAN", "program": "dft", "known_error": "In our tests on 21 metals, its reflectance near 633 nm missed the measured one by 4 percentage points in the median, but by 19 to 28 in copper, TiN and AuAl₂, and in an earlier test by 38 in VN."}, "notes": ["The spectrum is that of independent particles, without local fields or spin–orbit coupling. The free electrons' damping isn't calculated, but taken as 0.1 eV. The transitions between bands are smeared by 0.1 eV, and their lifetimes, which would smooth peaks and dips, are left out.", "A reflectance is a flat surface's at normal incidence, and the colour is that of its mirror reflection in daylight. They and ε are means over polarisations. The film is free-standing and has that mean ε, and the sunlight is AM1.5G. The sphere is far smaller than the wavelength, and a value for a range is a mean over photon energy.", "The lowest plasmon is taken as the first energy at which ε₁ rises through zero with an ε₂ under 2, or under 5 if that zero is sharp. The strongest peak of energy loss can lie far higher. Over 8 eV ε₁ often grazes zero, so the plasmon can be many eV wide, and another zero could have counted. Its energy hasn't been tested against measurement."], "values": {"unscreened_plasma_energy_of_free_electrons_eV": 4.02, "least_unscreened_plasma_energy_over_polarisations_eV": 3.4, "polarisation_of_plasmon_and_onset": "across c", "lowest_plasmon_eV": 14.18, "interband_onset_eV": null, "reflectance_percent": {"450 nm": 42, "550 nm": 49, "633 nm": 54, "650 nm": 53}, "permittivity_at_633_nm": {"ε1": -2.0, "ε2": 18}, "interband_ε2": {"0.5 eV": 53, "0.75 eV": 50, "1 eV": 36, "1.25 eV": 29, "1.5 eV": 20, "2 eV": 17, "3 eV": 10, "5 eV": 10}, "plasmonic_quality_−ε1/ε2_at_633_nm": 0.11, "colour_CIELAB": {"L*": 75, "a*": 3, "b*": 9, "C*": 9}, "sunlight_absorbed_by_an_opaque_piece_percent": 44, "daylight_through_a_10_nm_film_percent": 32, "width_of_hyperbolic_range_eV": 0.0, "absorption_of_a_small_sphere_in_water_um2_per_um3": {"400 to 700 nm": 17, "700 to 1350 nm": 5.9}, "mean_interband_ε2_from_800_to_2500_nm": 37}, "structure": {"cell": {"a": 4.581, "c": 21.319}, "sites": [["Mg", "6c", 0, 0, 0.1316], ["Zr", "6c", 0, 0, 0.3839], ["Ir", "3a", 0, 0, 0], ["Ir", "6c", 0, 0, 0.2576]], "relaxed_in": "r²SCAN", "starting_structure": "a calculated one from the Alexandria database"}, "ground_state": {"method": "r²SCAN", "program": "dft", "energy_above_hull_meV_per_atom": 51, "magnetic_order": "none"}, "notes_on_the_results": {"notes": ["The free electrons' plasma energy is 4.02 eV (4.3 across c and 3.4 along c). The plasmon is given for light polarised across c, where the crystal conducts best. That polarisation's ε₁ first rises through zero at 1.86 eV, but with an ε₂ of 16 that is too damped to count as a plasmon. The lowest zero that is sharp, or has little loss, is the plasmon at 14.18 eV.", "Up to 8 eV, the mean ε₂ of the transitions between bands has a local peak of 17 at 3.9 eV. For light polarised across c, the ε₂ of the transitions between bands is already over 1 at 0.3 eV, the lowest energy that is looked at, so no onset is given. A clear window, in which it stays under 1 just above the plasmon, is looked for only where the plasmon lies under 5 eV.", "At 633 nm, by axis, ε is 0.44 + 16i across c and −6.8 + 22i along c. Depending on the polarisation, it reflects 50% across c and 62% along c, a contrast of 12 points.", "The absorption of a small sphere of it in water has no strong, clear peak between 0.5 and 5 eV, but rises to 47 μm² per μm³ by 5 eV. The sphere's plasmon needs ε₁ near −3.5 and a small ε₂.", "From 4.09 eV to 5.34 eV, ε₁ is negative for one polarisation and positive for another, and that is the widest of several such stretches. But to count as hyperbolic it has to be larger in size than ε₂ in both, and no such range is 0.05 eV wide. Within that stretch it comes nearest at 4.96 eV, where ε is −5.4 + 11i across c and 2.2 + 9.7i along c."]}, "run_times": {"this_property": ["r²SCAN single point with independent-particle optics (7 atoms, 500 k-points, 113 bands, k·p interpolation between the k-points): 27 s on 4 vCPUs (AMD EPYC)."]}}